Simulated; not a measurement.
{"formula": "Y4TeSe5", "space_group": "C2/m", "property": "effective masses", "method": {"name": "r²SCAN+rVV10 without spin–orbit coupling or phonons, as the bare bands' conductivity masses, averaged over each edge's carriers at 300 K", "program": "The DFT code and BoltzTraP2 26.3.1", "known_error": "In our tests against HSE06 with spin–orbit coupling, r²SCAN's mean masses were 8% off for the electrons of 12 semiconductors and 13% off for the holes of nine, which were mostly too light."}, "notes": ["A carrier's mass is the harmonic mean over directions.", "The distance to the next band is the least at one k-point, among the states within 0.1 eV of the edge.", "Spin–orbit coupling on its heavy atoms can change the masses markedly.", "Values are capped at 50 mₑ. A heavier mass is only rough, and the interpolation's noise can make it far too light.", "Coordinates of k are in the reciprocal axes of the conventional cell."], "caution": "The crystal's structure or ground state is in some doubt; see the notes after the results.", "values": {"electron_mass_mₑ": 0.37, "electron_masses_by_direction_mₑ": {"along b": 0.24, "along c": 0.25, "normal to the bc plane": "over 50"}, "electron_density_of_states_mass_mₑ": 1.0, "effective_density_of_conduction_states_at_300_K_per_cm3": 2.6e+19, "conduction_bottom_at": "zone-boundary point k = (1, 0, 0)", "distance_to_the_next_conduction_band_eV": 1.99, "hole_mass_mₑ": 0.7, "hole_masses_by_direction_mₑ": {"at 26° from [101]": 0.35, "along b": 1.1, "at 15° from [10−1]": 2.3}, "hole_density_of_states_mass_mₑ": 0.8, "effective_density_of_valence_states_at_300_K_per_cm3": 1.8e+19, "valence_top_at": "Γ", "distance_to_the_next_valence_band_eV": 0.13}, "structure": {"cell": {"a": 17.899, "b": 4.146, "c": 8.46, "beta": 107.97}, "sites": [["Y", "4i", 0.1863, 0, 0.1313], ["Y", "4i", 0.4922, 0, 0.7244], ["Te", "2a", 0, 0, 0], ["Se", "2c", 0, 0, 0.5], ["Se", "4i", 0.3324, 0, 0.66], ["Se", "4i", 0.341, 0, 0.1259]], "relaxed_in": "r²SCAN+rVV10", "starting_structure": "a calculated one from the Alexandria database"}, "ground_state": {"method": "r²SCAN+rVV10", "program": "dft", "energy_above_hull_meV_per_atom": 97, "magnetic_order": "none"}, "notes_on_the_results": {"notes": ["The conduction band comes within 0.02 eV of its bottom at Γ too.", "Electrons, whose edge lies at the zone-boundary point k = (1, 0, 0): 0.24 mₑ along b, 0.25 along c and 260 normal to the bc plane, with a harmonic mean of 0.37. Their band comes within 0.02 eV of that edge at Γ, where the gap counts as direct. Their density-of-states mass, with all bands and valleys, is 1.02 mₑ. At the edge's own wavevector, the next band lies 2.06 eV higher. Among the states within 0.1 eV of the edge, that vertical distance falls to about 1.99 eV.", "The remaining notes are on the crystal's structure and ground state.", "In r²SCAN+rVV10, a gap as narrow as this crystal's is often half the real one, or less."]}, "run_times": {"this_property": ["r²SCAN+rVV10 single point with band energies, 6 runs (10 atoms, 80 k-points): from 11 s (bands at 58 k-points) to 18 s (bands at 320 k-points) on 16 vCPUs (AMD EPYC), summing to 90 s.", "r²SCAN+rVV10 single point with band energies (10 atoms, 80 k-points, bands at 1 k-point): 17 s on 4 vCPUs (AMD EPYC).", "BoltzTraP2, band interpolation and Boltzmann transport (10 atoms, 4 bands, 524 irreducible k-points): 36 s on 4 vCPUs (AMD EPYC).", "Together these used 28 vCPU-minutes."]}}